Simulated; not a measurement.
{"material": "BaNi2P4", "space_group": "I4/mmm (139)", "method": "Plane-wave PAW DFT in our DFT code, on a perfect, fully ordered crystal, which may really be disordered, or stable only at another pressure or temperature. The main method, r²SCAN, relaxed it at 0 K within its space group, and searched its primitive cell for a lower electronic or magnetic state. Its Fermi surface is in r²SCAN, PBEsol, LAK (the meta-GGA of Lebeda, Aschebrock and Kümmel), HSE06 and r²SCAN with spin–orbit coupling, all from that structure and any moments, with no further search. Spin–orbit coupling is left out unless it's named. The interpolated bands were cut into sheets at a row of energies, for a thermal mean at 295 K, and Chambers's formula was summed over the electrons' semiclassical orbits on them, without magnetic breakdown. Except in any section on phonons, the scattering isn't calculated. Every state is assumed to have either the same mean free path λ or the same relaxation time, whose size then cancels from the weak-field Hall coefficient.", "definitions": "The Hall tensor R is that of E = (R B) × J, and is negative for electrons. Its mean is a third of its trace. The Hall density is 1/|eR|, from that mean, and counts the carriers only for a single round pocket. ρλ is the resistivity times an equal path, and its mean is that of the mean conductivity. The Hall mobility is the size of the mean R over the mean resistivity, so in an anisotropic metal it mixes directions. It's left out where the anisotropy is extreme, or puts it above the mobility for every choice of axes. The ballistic conductance is per area of the named plane. x lies along a, y in the plane of a and b, and z at right angles to both.", "tests": "Our tests, as shares of a Hall tensor's largest component (or of 0.5e-10 m³/C, if that is more), for assumed scattering: in the main method, finer meshes and sheets moved about 4,000 metals' tensors at 0 K by a median 0.3%, about one in 100 by over 10%, and the worst by 56%. Our own sum over the triangles stands in for the orbits where the usual sheets failed, where ρλ differs over tenfold between directions, or where the tensors at 0 and 295 K lie very far apart. In PBEsol, VASP with BoltzTraP2 repeated 131 cells of up to 8 atoms within a median 2.5% for equal paths and 5% for equal times, though a tenth were over about 20% off, and the worst 73%. The finer settings moved the mean transverse magnetoresistance at 100 T nm by a median 0.3% of itself and up to 20%, where it's over 0.001%. HSE06's k-mesh is twice as coarse as the others', and neither it nor the phonons' meshes were tested.", "lab_check": "Our Hall coefficients missed their lab check, which was fixed beforehand for equal paths. In 15 nonmagnetic compounds at room temperature, two of them silicides and none an aluminide, the main method's differed from the measured ones by a median 59%, with one sign wrong, and 5 of 14 elements' signs were wrong too. For equal times the compounds' differed by 57%, with no sign wrong. With the phonons' own scattering they differed by 39%, with no sign wrong, in the 14 that gave a value. Most of the measurements are of films or were read off figures, and three doubtful ones were left out. Other studies of three of our worst misses, which we looked for only afterwards, differ from those used by up to tenfold and lie nearer to ours, so these figures may overstate our errors up to twofold.", "doubts": ["Some of these results are doubtful; see the notes after them."], "with_the_phonons'_scattering": "Its phonons weren't calculated, so its stability is unchecked too.", "Hall_coefficient_at_295_K_for_assumed_scattering_1e-10_m3_C": {"r²SCAN": {"equal_mean_free_paths": {"field along a": 4.66, "field along c": 4.68, "mean": 4.67}, "equal_relaxation_times": {"field along a": 3.26, "field along c": 2.94, "mean": 3.15}}, "PBEsol": {"equal_mean_free_paths": {"field along a": 3.66, "field along c": 4.79, "mean": 4.04}, "equal_relaxation_times": {"field along a": 2.84, "field along c": 3.25, "mean": 2.97}}, "LAK": {"equal_mean_free_paths": {"field along a": 5.15, "field along c": 4.39, "mean": 4.89}, "equal_relaxation_times": {"field along a": 3.45, "field along c": 2.62, "mean": 3.17}}, "HSE06": {"equal_mean_free_paths": {"field along a": 8.05, "field along c": 8.02, "mean": 8.04}, "equal_relaxation_times": {"field along a": 3.56, "field along c": 4.36, "mean": 3.83}}, "r²SCAN with spin–orbit coupling": {"equal_mean_free_paths": {"field along a": 5.0, "field along c": 4.78, "mean": 4.93}, "equal_relaxation_times": {"field along a": 3.63, "field along c": 3.11, "mean": 3.46}}}, "its_mean_for_equal_paths": {"sign": "All 5 methods with a value have it positive, though they share that assumption.", "range_across_methods_1e-10_m3_C": 4.0, "as_percent_of_their_mean_size": 75.0}, "from_that_mean": {"r²SCAN": {"sign": "as of holes", "Hall_density_1e22_per_cm3": 1.34, "Hall_density_per_atom": 0.235, "Hall_mobility_for_each_nm_of_path_cm2_V_s": 2.46}, "PBEsol": {"sign": "as of holes", "Hall_density_1e22_per_cm3": 1.55, "Hall_density_per_atom": 0.271, "Hall_mobility_for_each_nm_of_path_cm2_V_s": 2.19}, "LAK": {"sign": "as of holes", "Hall_density_1e22_per_cm3": 1.28, "Hall_density_per_atom": 0.224, "Hall_mobility_for_each_nm_of_path_cm2_V_s": 2.52}, "HSE06": {"sign": "as of holes", "Hall_density_1e22_per_cm3": 0.776, "Hall_density_per_atom": 0.136, "Hall_mobility_for_each_nm_of_path_cm2_V_s": 3.68}, "r²SCAN with spin–orbit coupling": {"sign": "as of holes", "Hall_density_1e22_per_cm3": 1.27, "Hall_density_per_atom": 0.222, "Hall_mobility_for_each_nm_of_path_cm2_V_s": 2.57}}, "by_band_in_r²SCAN_for_equal_paths": {"about": "The bands near the Fermi level, upwards in energy, but for those with next to no part. Two that a screw axis sticks together on a face of the zone count as one.", "bands": [{"percent_of_the_conductivity": 8.0, "part_of_the_mean_Hall_coefficient_1e-10_m3_C": 1.46}, {"percent_of_the_conductivity": 57.9, "part_of_the_mean_Hall_coefficient_1e-10_m3_C": 8.2}, {"percent_of_the_conductivity": 34.1, "part_of_the_mean_Hall_coefficient_1e-10_m3_C": -5.0}]}, "magnetoresistance": {"about": "The rise of the resistivity in a field, in % and to no finer than 0.001, for equal paths. It depends only on the field times the path. A mean is over fields and currents along x, y and z. These values have no lab check.", "transverse_mean": {"r²SCAN": {"100 T nm": 2.5, "1000 T nm": 61.0}, "PBEsol": {"100 T nm": 2.5, "1000 T nm": 63.0}, "LAK": {"100 T nm": 2.5, "1000 T nm": 60.0}, "HSE06": {"100 T nm": 2.4, "1000 T nm": 62.0}, "r²SCAN with spin–orbit coupling": {"100 T nm": 2.3, "1000 T nm": 61.0}}, "longitudinal_mean": {"r²SCAN": {"100 T nm": 1.0, "1000 T nm": 16.0}, "PBEsol": {"100 T nm": 0.98, "1000 T nm": 15.0}, "LAK": {"100 T nm": 1.0, "1000 T nm": 16.0}, "HSE06": {"100 T nm": 0.96, "1000 T nm": 17.0}, "r²SCAN with spin–orbit coupling": {"100 T nm": 0.93, "1000 T nm": 15.0}}, "in_r²SCAN_at_100_T_nm": {"field along x": {"current along x": 1.1, "current along y": 2.7, "current along z": 1.6}, "field along y": {"current along x": 2.7, "current along y": 1.1, "current along z": 1.6}, "field along z": {"current along x": 3.0, "current along y": 3.0, "current along z": 0.77}}}, "Fermi_surface": {"r²SCAN": {"rho_lambda_1e-16_ohm_m2": {"along a": 18.4, "along c": 20.1, "mean": 19.0}, "mean_speed_1e5_m_s": 5.18, "ballistic_conductance_1e15_S_m2": {"(001)": 0.356, "(100)": 0.372, "(110)": 0.412, "(101)": 0.39, "(111)": 0.408}}, "PBEsol": {"rho_lambda_1e-16_ohm_m2": {"along a": 17.7, "along c": 20.0, "mean": 18.4}, "mean_speed_1e5_m_s": 5.12, "ballistic_conductance_1e15_S_m2": {"(001)": 0.361, "(100)": 0.387, "(110)": 0.427, "(101)": 0.399, "(111)": 0.419}}, "LAK": {"rho_lambda_1e-16_ohm_m2": {"along a": 19.1, "along c": 20.1, "mean": 19.5}, "mean_speed_1e5_m_s": 5.03, "ballistic_conductance_1e15_S_m2": {"(001)": 0.353, "(100)": 0.361, "(110)": 0.398, "(101)": 0.382, "(111)": 0.398}}, "HSE06": {"rho_lambda_1e-16_ohm_m2": {"along a": 21.5, "along c": 22.7, "mean": 21.9}, "mean_speed_1e5_m_s": 6.14, "ballistic_conductance_1e15_S_m2": {"(001)": 0.316, "(100)": 0.323, "(110)": 0.354, "(101)": 0.339, "(111)": 0.352}}, "r²SCAN with spin–orbit coupling": {"rho_lambda_1e-16_ohm_m2": {"along a": 18.6, "along c": 20.3, "mean": 19.1}, "mean_speed_1e5_m_s": 5.15, "ballistic_conductance_1e15_S_m2": {"(001)": 0.353, "(100)": 0.369, "(110)": 0.408, "(101)": 0.386, "(111)": 0.404}}}, "at_0_K": {"Hall_coefficient_1e-10_m3_C": {"r²SCAN": {"equal_mean_free_paths": {"field along a": 4.69, "field along c": 4.57, "mean": 4.65}, "equal_relaxation_times": {"field along a": 3.17, "field along c": 2.65, "mean": 3.0}}}, "largest_change_of_a_component_with_finer_meshes_and_sheets_in_r²SCAN": {"equal_mean_free_paths": {"1e-10_m3_C": 0.007, "percent_of_the_largest_component": 0.2}, "equal_relaxation_times": {"1e-10_m3_C": 0.005, "percent_of_the_largest_component": 0.2}}}, "copper_calculated_likewise": {"Hall_coefficient_at_295_K_1e-10_m3_C": {"with_the_phonons'_scattering": {"r²SCAN": -0.399, "PBEsol": -0.389, "RPBE": -0.477}, "equal_mean_free_paths": {"r²SCAN": -0.357, "PBEsol": -0.358, "LAK": -0.35, "HSE06": -0.375}, "equal_relaxation_times": {"r²SCAN": -0.452, "PBEsol": -0.453, "LAK": -0.444, "HSE06": -0.472}}, "transverse_magnetoresistance_at_100_T_nm_percent": {"r²SCAN": 0.027, "PBEsol": 0.027, "LAK": 0.027, "HSE06": 0.028}}, "structure_in_r²SCAN": {"conventional_cell": {"lengths_A": [6.5322, 6.5322, 5.7553], "angles_deg": [90.0, 90.0, 90.0]}, "primitive_vectors_A": [[-3.2661, 3.2661, 2.8776], [3.2661, -3.2661, 2.8776], [3.2661, 3.2661, -2.8776]], "fractional_sites": [["Ba", 0.0, 0.0, 0.0], ["Ni", 0.75, 0.25, 0.5], ["Ni", 0.25, 0.75, 0.5], ["P", 0.5, 0.2567, 0.7567], ["P", 0.5, 0.7433, 0.2433], ["P", 0.2567, 0.5, 0.7567], ["P", 0.7433, 0.5, 0.2433]]}, "notes_on_the_results": {"doubts": ["In HSE06 the program warned of a possible lower state, with a gap or unpaired spins, though true metals can get that warning too. None was searched for."]}, "run_times": ["r²SCAN relaxation of the crystal, with a search for lower electronic states, in our DFT code (7 atoms): 204 s on 32 vCPUs (AMD EPYC).", "r²SCAN Fermi sheets at 295 K, with their orbits in a magnetic field, in our DFT code (7 atoms): 216 s on 16 vCPUs (AMD EPYC).", "r²SCAN Fermi sheets at 0 K, with their orbits in a magnetic field, in our DFT code, 2 runs (7 atoms): 19 to 45 s each on 16 vCPUs (AMD EPYC).", "PBEsol Fermi sheets at 295 K, with their orbits in a magnetic field, in our DFT code (7 atoms): 111 s on 16 vCPUs (AMD EPYC).", "LAK Fermi sheets at 295 K, with their orbits in a magnetic field, in our DFT code (7 atoms): 142 s on 16 vCPUs (Intel Xeon).", "HSE06 Fermi sheets at 295 K, with their orbits in a magnetic field, in our DFT code (7 atoms): 172 s on 16 vCPUs (AMD EPYC).", "r²SCAN with spin–orbit coupling Fermi sheets at 295 K, with their orbits in a magnetic field, in our DFT code (7 atoms): 336 s on 16 vCPUs (Intel Xeon)."]}